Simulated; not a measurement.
{"step": "cyclo[CCCHCHCH]* → CCHCHCHC*", "face": "Rh(211)", "about": "Part of a network of reactions for the thermal atomic layer deposition of Rh on itself. The slab was cut from the crystal at rev-vdW-DF2's lattice (a = 3.811 Å), and is 8.4 Å thick, with its lowest 50% of atoms held. It has (111) terraces three atoms wide, between (100) steps. In rev-vdW-DF2's tests of this slab with Cl, CO and an adatom, a finer k-mesh than the energies' moved an energy of adsorption by up to 0.02 eV (1.3%), a wider cell (where the site was the same) by 0.006 eV (0.4%), and more held layers by 0.03 eV (1.7%), where the percentages are of those energies' mean size. The clean slab has no moment in rev-vdW-DF2, but r²SCAN+rVV10 has a magnetic state that is 2 meV an atom lower, which isn't used.", "method": "Plane-wave PAW DFT in our DFT code. rev-vdW-DF2 made the structures and vibrations, from starts that learned potentials proposed, and r²SCAN+rVV10, optB88-vdW and RPBE are single points on those structures. optB88-vdW is close kin to rev-vdW-DF2, so their agreement shows little, and RPBE has no dispersion, so it binds large fragments too weakly. A star marks what is adsorbed. Each fragment is alone in its cell on a clean face, where a film that grows is crowded and rough. Energies are electronic, with no zero-point energy unless they say so. The slab is Rh72, with its lowest 36 atoms held, in a cell of 1.07 nm² by 25 Å, with a dipole correction. Its k-mesh is 2×2 shifted for structures and 3×3 for energies, which are extrapolated from a Gaussian smearing of 0.2 eV. Each energy had a search for lower electronic states. rev-vdW-DF2's also tested for a magnet, and the other methods have spin only where it found one. Wavenumbers are with the slab held still, so by the reduced mass the stretch of a bond to one of its atoms is too low, by up to about half where that atom is much the lighter. Reactants and products are each at their lowest found, and apart, from runs that aren't among those timed here. Atoms count as bonded within 1.22 times the sum of their covalent radii plus 0.1 Å, and hollows of different stacking aren't told apart.", "search": "The learned potential PET-MAD began 18 scans and 40 guesses with the bonds half made, and refined the lowest, which it also tried at 24 other places. Another learned potential climbed from 32 copies of the lowest tops. DFT tried 3 of the lowest paths, and a lower one may exist. Moves between sites and conformers are taken to be faster than the step. One calculator jumped between all these structures, which is the likely cause of any warning on its trajectory's energy.", "known_errors": ["Against 15 barriers of small molecules on Ru, Rh, Ir and NiAl, derived from measurements (three are those of functionals that match molecular beams, one of them RPBE), the mean absolute error was 0.41 eV (46% of the mean size) in rev-vdW-DF2, 0.50 (55%) in r²SCAN+rVV10, 0.35 (39%) in optB88-vdW and 0.16 (18%) in RPBE. On average rev-vdW-DF2 put the 7 from the gas 0.56 eV (77%) too low, the 5 splittings on the surface 0.29 eV (31%) too low and the 3 recombinations 0.28 eV (22%) too high. In rev-vdW-DF2, 29 differences between them of over 0.2 eV (0.87 on average) were 58% off, and 86% had the right sign. So rev-vdW-DF2 missed our pass mark (0.2 eV and 25%, with differences under 50% off and 85% right in sign). RPBE met it. Trends between faces are barely tested. No measured case had a halogen, a precursor or a large ligand, or was on Mo or a silicide.", "A random 162 steps were searched again on PET-MAD alone, about three times as hard and from another seed. In rev-vdW-DF2 its top was over 0.1 eV lower (about 14% of a typical barrier) in 24, and that much higher in 11. Only 10 of the lower ones were converged saddles that lead to the products, and those were at most 0.5 eV lower.", "As a test of the program alone, VASP made r²SCAN+rVV10 single points on the same structures for 1099 steps of smaller fragments without spin. Its barriers differed from our DFT code's by a mean 0.004 eV (0.6% of their mean size), and by at most 0.03."], "outcome": "The top is a saddle that was converged on DFT's forces, with a negative curvature along its mode. DFT relaxations from its two sides gave the structures before and after it. Those could stop at 0.05 eV/Å, so either may be a shelf and no true minimum.", "top_above_the_reactants_eV": {"rev-vdW-DF2": 0.44, "r²SCAN+rVV10": 0.44, "optB88-vdW": 0.48, "RPBE": 0.36, "range": "0.12 eV, 28% of their mean size (0.04 eV without RPBE)"}, "reaction_energy_eV": {"rev-vdW-DF2": -1.0, "r²SCAN+rVV10": -1.07, "optB88-vdW": -1.0, "RPBE": -1.07, "range": "0.07 eV, 7% of their mean size (0.07 eV without RPBE)", "signs": "agree"}, "rates": {"about": "By transition-state theory, at kT/h over the highest in free energy of the top and the two sides, with no tunnelling, diffusion or count of equivalent paths. Where two fragments meet, a constant is per site, and is to be multiplied by both coverages. The adsorbate's atoms vibrate harmonically on a rigid slab, with imaginary modes and those under 50 cm⁻¹ raised to that, which understates the entropy of what is loosely bound.", "°C": [200, 300, 400], "forward": {"rev-vdW-DF2_zero_point_change_to_the_top_eV": -0.07, "rev-vdW-DF2_prefactor_over_the_top_at_300_°C_per_s": "1.2e+13", "log10_rate_constant_per_s": {"rev-vdW-DF2": [9.0, 9.8, 10.3], "r²SCAN+rVV10": [9.1, 9.8, 10.4], "optB88-vdW": [8.6, 9.4, 10.0], "RPBE": [9.9, 10.5, 10.9], "range": [1.3, 1.1, 0.9], "range_without_RPBE": [0.5, 0.4, 0.4]}}, "backward": {"rev-vdW-DF2_zero_point_change_to_the_top_eV": -0.05, "rev-vdW-DF2_prefactor_over_the_top_at_300_°C_per_s": "1.7e+13", "log10_rate_constant_per_s": {"rev-vdW-DF2": [-1.7, 0.9, 2.8], "r²SCAN+rVV10": [-2.4, 0.4, 2.3], "optB88-vdW": [-2.1, 0.6, 2.5], "RPBE": [-1.6, 1.0, 2.9], "range": [0.8, 0.6, 0.6], "range_without_RPBE": [0.7, 0.5, 0.5]}}}, "in_rev-vdW-DF2": {"apart": {"cyclo[CCCHCHCH]*": "C to 2 Rh (×2); C to 1 Rh (×3)", "CCHCHCHC*": "C to 3 Rh (×2); C to 1 Rh (×2); C to 2 Rh"}, "along_the_path": {"before": {"eV_against_the_top_on_the_structures_mesh": -0.43, "parting_C1–C2_Å": 1.45, "bonded": "C to 2 Rh (×2); C to 1 Rh (×3)"}, "top": {"eV_against_the_top_on_the_structures_mesh": 0.0, "parting_C1–C2_Å": 1.85, "bonded": "C to 3 Rh (×2); C to 1 Rh (×3)"}, "after": {"eV_against_the_top_on_the_structures_mesh": -1.43, "parting_C1–C2_Å": 2.79, "bonded": "C to 3 Rh (×2); C to 1 Rh (×2); C to 2 Rh"}}, "at_the_top": {"bonds_to_the_slab_Å": {"C1–Rh(s)": [1.99, 2.03, 2.29], "C2–Rh(s)": [1.98, 1.98, 2.31], "C3–Rh(s)": [2.18], "C5–Rh(s)": [2.21], "C7–Rh(s)": [2.35]}, "own_bonds_Å": {"C1–C2": 1.85, "C2–C3": 1.46, "C3–H4": 1.1, "C3–C5": 1.46, "C5–H6": 1.09, "C1–C7": 1.46, "C5–C7": 1.43, "C7–H8": 1.09}, "bader_charge_e": -0.59, "bader_charges_e": {"C1": -0.29, "C2": -0.3, "C3": -0.08, "H4": 0.07, "C5": -0.08, "H6": 0.06, "C7": -0.06, "H8": 0.07}, "work_function_eV": {"clean": 5.15, "with_it": 4.64}, "d_band_centre_of_the_bonded_atoms_when_clean_eV": -1.78, "largest_move_of_a_slab_atom_Å": 0.24, "wavenumbers_cm-1": "286i 124 186 261 306 343 419 500 554 675 735 759 760 859 967 1006 1053 1077 1222 1292 1335 2984 3071 3089", "structure_Å": "C1 0.00 0.00 0.37; C2 1.16 -1.43 0.17; C3 0.76 -2.36 1.23; H4 1.56 -2.77 1.86; C5 -0.49 -1.90 1.84; H6 -0.86 -2.31 2.78; C7 -0.87 -0.61 1.36; H8 -1.63 0.00 1.86; Rh(s) -0.39 -0.78 -1.42; Rh(s) -0.05 1.80 -0.57; Rh(s) 2.11 0.17 -0.49; Rh(s) 1.79 -2.45 -1.40; Rh(s) 0.31 -4.12 0.04; Rh(s) -1.81 -2.39 0.15"}}, "run_times": ["a search for a fragment's poses with the learned potential PET-MAD (80 atoms): 993 s on 16 vCPUs (Intel Xeon).", "a search for a step's saddles with the learned potential PET-MAD (80 atoms): 887 s on 16 vCPUs (Intel Xeon).", "rev-vdW-DF2 search for a saddle and its ends in our DFT code, with the learned potential PET-MAD choosing the steps, 2 runs (80 atoms): 1,075 to 3,486 s each on 16 vCPUs (Intel Xeon).", "rev-vdW-DF2 relaxation of a slab in our DFT code (72 atoms): 34 s on 16 vCPUs (AMD EPYC).", "rev-vdW-DF2 single point on a slab in our DFT code, with a search for lower electronic states, 3 runs (72 to 80 atoms): 25 to 363 s each on 16 vCPUs (AMD EPYC).", "r²SCAN+rVV10 single point on a slab in our DFT code, with a search for lower electronic states, 2 runs (72 to 80 atoms): 122 to 169 s each on 16 vCPUs (AMD EPYC).", "optB88-vdW single point on a slab in our DFT code, with a search for lower electronic states, 2 runs (72 to 80 atoms): 38 to 68 s each on 16 vCPUs (AMD EPYC, Intel Xeon).", "RPBE single point on a slab in our DFT code, with a search for lower electronic states, 2 runs (72 to 80 atoms): 29 to 104 s each on 16 vCPUs (AMD EPYC, Intel Xeon).", "searches for saddles and their ends with a learned potential, and not DFT (80 atoms): 28 s on one shared H100.", "rev-vdW-DF2 force constants of an adsorbate by finite differences in our DFT code, 2 runs (80 atoms): 471 to 737 s each on 16 vCPUs (AMD EPYC, Intel Xeon)."]}